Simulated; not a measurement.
{"formula": "RbEr2Cu3S5", "space_group": "Cmcm", "property": "band gap", "method": {"name": "HSE06, without phonons or spin–orbit coupling", "program": "our DFT code", "known_error": "In our tests on 80 compounds of Cu or Ag, HSE06 missed the measured gap by 0.35 eV on average, and was usually too narrow."}, "notes": ["Real 4f levels can lie within the gap, and absorb light below it.", "Coordinates of k are in the reciprocal axes of the conventional cell.", "The remaining notes are on the crystal's structure and ground state.", "Er is calculated as trivalent, with its 4f electrons held in the core, so their moment and levels are left out. Its PAW file is pslibrary's, regenerated with an added f projector that was set by agreement with VASP."], "values": {"band_gap_eV": 2.47, "gap_type": "indirect", "valence_top_at": "Γ", "conduction_bottom_at": "zone-boundary point k = (0, 1, 0)", "least_direct_gap_eV": 2.54, "least_direct_gap_at": "zone-boundary point k = (0, 1, 0)"}, "structure": {"cell": {"a": 3.912, "b": 13.828, "c": 16.381}, "sites": [["Rb", "4c", 0, 0.0653, 0.25], ["Er", "8f", 0, 0.1929, 0.5933], ["Cu", "4c", 0, 0.3465, 0.25], ["Cu", "8f", 0, 0.4176, 0.5371], ["S", "4c", 0, 0.762, 0.25], ["S", "8f", 0, 0.1676, 0.0687], ["S", "8f", 0, 0.4376, 0.1138]], "relaxed_in": "r²SCAN", "starting_structure": "a measured one from the Crystallography Open Database"}, "ground_state": {"method": "r²SCAN", "program": "our DFT code", "energy_above_hull_meV_per_atom": 0, "band_gap_eV": 1.73, "magnetic_order_without_4f_moments": "none"}, "run_times": {"this_property": ["Our DFT code, HSE06 single point with band energies (22 atoms, 24 k-points, bands at 4 k-points): 3.4 min on 16 vCPUs (AMD EPYC)."]}}